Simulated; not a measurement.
{"formula": "ScFe4P2", "space_group": "P4_2/mnm", "property": "Bader charges", "method": {"name": "r²SCAN, with Bader's analysis of the density", "program": "our DFT code", "known_error": "In our tests on over 100 crystals, our DFT code's and VASP's mean charges of an element differed by 0.01 e in the median, and by about 0.3 e at most, in perchlorates, where our DFT code's match a calculation with all the electrons."}, "notes": ["A Bader charge is not an oxidation state: in a salt it's usually smaller, and in an alloy it also counts how the atoms share the space.", "Our own script averages the atoms' charges, and gives any maximum of the density on a bond between two like atoms of a non-metal or metalloid to those atoms.", "Electrons between the atoms, as in an electride, count as an atom's unless the density has a maximum there.", "The remaining notes are on the crystal's structure and ground state.", "r²SCAN puts the magnetic metals Cr, Fe and Co too low in energy beside many of their compounds, so one that has been made can seem unstable, most of all where that element is among its competing phases.", "r²SCAN can give a metal moments that are too large, or that the real one lacks, and can choose the wrong order."], "values": {"mean_charges_e": {"Sc": 1.61, "Fe": 0.25, "P": -1.31}, "mean_basin_volumes_Å3": {"Sc": 10.7, "Fe": 11.4, "P": 17.5}}, "structure": {"cell": {"a": 7.197, "c": 3.529}, "sites": [["Sc", "2a", 0, 0, 0], ["Fe", "8i", 0.1611, 0.5863, 0], ["P", "4f", 0.2914, 0.2914, 0]], "relaxed_in": "r²SCAN", "starting_structure": "a calculated one from the Materials Project"}, "ground_state": {"method": "r²SCAN", "program": "our DFT code", "energy_above_hull_meV_per_atom": 19, "magnetic_order": "ferromagnetic"}, "run_times": {"this_property": ["Our DFT code, r²SCAN single point with Bader charges (14 atoms, 504 k-points, spin-polarised): 35 s on 16 vCPUs (AMD EPYC)."]}}